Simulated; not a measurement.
{"formula": "DyIrGe2", "space_group": "Immm", "property": "Bader charges", "method": {"name": "r²SCAN, with Bader's analysis of the density", "program": "our DFT code", "known_error": "In our tests on ten compounds of lanthanides with 4f in the core, our DFT code's charge on the lanthanide was 0.03 to 0.08 e higher than VASP's, and no other element's differed by more."}, "notes": ["Sites are numbered by element in the order of the structure's list, and are given only where an element's atoms differ by 0.05 e or more.", "A Bader charge is not an oxidation state: in a salt it's usually smaller, and in an alloy it also counts how the atoms share the space.", "Our own script averages the atoms' charges, and gives any maximum of the density on a bond between two like atoms of a non-metal or metalloid to those atoms.", "Electrons between the atoms, as in an electride, count as an atom's unless the density has a maximum there.", "The values leave out spin–orbit coupling.", "The remaining notes are on the crystal's structure and ground state.", "Dy is calculated as trivalent, with its 4f electrons held in the core, so their moment and levels are left out. Its PAW file is pslibrary's, regenerated with an added f projector that was set by agreement with VASP.", "The ground state's values with spin–orbit coupling are our DFT code's without it, plus the changes that VASP finds in r²SCAN, since our DFT code can't add it with our PAW files that hold 4f electrons in the core."], "values": {"mean_charges_e": {"Dy": 1.66, "Ir": -1.38, "Ge": -0.14}, "charges_of_unlike_sites_e": {"Dy1": 1.71, "Dy2": 1.6, "Ge1": -0.1, "Ge2": -0.56, "Ge3": 0.05}, "mean_basin_volumes_Å3": {"Dy": 16.3, "Ir": 22.7, "Ge": 18.2}}, "structure": {"cell": {"a": 4.252, "b": 8.828, "c": 16.055}, "sites": [["Dy", "4g", 0, 0.2395, 0], ["Dy", "4i", 0, 0, 0.2057], ["Ir", "8l", 0, 0.2486, 0.3549], ["Ge", "4i", 0, 0, 0.4227], ["Ge", "4j", 0.5, 0, 0.0766], ["Ge", "8l", 0, 0.3461, 0.2013]], "relaxed_in": "r²SCAN", "starting_structure": "a calculated one from the Materials Project"}, "ground_state": {"method": "r²SCAN", "program": "our DFT code", "energy_above_hull_meV_per_atom": 0, "magnetic_order_without_4f_moments": "none"}, "run_times": {"this_property": ["Our DFT code, r²SCAN single point with Bader charges (16 atoms, 288 k-points): 24 s on 16 vCPUs (AMD EPYC)."]}}